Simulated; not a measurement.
{"formula": "LiCrV(P2O7)2", "space_group": "P1", "property": "magnetic ground state among collinear orders", "method": {"name": "r²SCAN+U (U = 1 eV on Cr and 1 eV on V)", "program": "dft", "known_error": "On oxides and halides with a U in our tests, it told rightly whether a magnet has a net moment or is an antiferromagnet in 158 of 184, missed measured ordered moments by 0.3 μB on average, and gave an order to 10 of 11 that really have none. Its competing phases and elements may have used any of our builds. Put on one zero, their energies agreed within 0.13 meV per atom in nine of ten, but about one magnetic run in fifty ended in another state."}, "notes": ["The moments are spins alone, and a site's is that within a sphere whose radius is about 0.4 of its atom's shortest bond.", "A label such as O6 counts that element's sites, in the structure's order.", "In our tests on oxides, the gap in r²SCAN with a U missed measured ones by 0.5 eV on average, and was about as often too wide as too narrow."], "caution": "Some of these results are doubtful; see the notes after them.", "structure": {"cell": {"a": 4.796, "b": 6.908, "c": 7.968, "alpha": 90.25, "beta": 90.79, "gamma": 107.3}, "sites": [["Li", "1a", -0.0028, 0.0032, -0.0034], ["Cr", "1a", 0.053, 0.0565, 0.3641], ["V", "1a", 0.6218, 0.6003, 0.8552], ["P", "1a", 0.0706, 0.4243, 0.0839], ["P", "1a", 0.233, 0.8495, 0.6778], ["P", "1a", 0.4408, 0.8143, 0.1847], ["P", "1a", 0.628, 0.2367, 0.5843], ["O", "1a", 0.001, 0.8141, 0.8134], ["O", "1a", 0.114, 0.8408, 0.5028], ["O", "1a", 0.2263, 0.9377, 0.1745], ["O", "1a", 0.2562, 0.5824, 0.2175], ["O", "1a", 0.2616, 0.4111, 0.9342], ["O", "1a", 0.4182, 0.7038, 0.6987], ["O", "1a", 0.4389, 0.2371, 0.4319], ["O", "1a", 0.4425, 0.071, 0.7182], ["O", "1a", 0.5833, 0.8145, 0.0127], ["O", "1a", 0.6613, 0.8701, 0.3241], ["O", "1a", 0.7046, 0.4323, 0.6882], ["O", "1a", 0.8162, 0.4997, 0.0265], ["O", "1a", 0.9033, 0.1824, 0.5485], ["O", "1a", 0.9672, 0.2226, 0.1701]], "relaxed_in": "r²SCAN+U (U = 1 eV on Cr and 1 eV on V)", "starting_structure": "a calculated one from the Materials Project"}, "values": {"magnetic_order": "ferromagnetic", "kind_of_order_is_decided_in_this_method": true, "net_moment_μB_per_formula_unit": 4.0, "magnetisation_T": 0.18, "site_moments_μB": {"Cr": 2.42, "V": 0.82, "O6": -0.03}, "list_of_orders": [{"order": "parallel spins", "energy_meV_per_magnetic_atom": 0}, {"order": "spins opposed in none of the Cr–Cr pairs at 4.80 Å, half of the Cr–V pairs at 5.10 Å, none at 5.14 Å and half at 5.51 Å", "energy_meV_per_magnetic_atom": 0.5}, {"order": "spins opposed in all of the Cr–Cr pairs at 4.80 Å, all of the Cr–V pairs at 5.10 Å, none at 5.14 Å and none at 5.51 Å", "energy_meV_per_magnetic_atom": 0.9}, {"order": "Cr opposed to V (spins opposed in none of the Cr–Cr pairs at 4.80 Å, all of the Cr–V pairs at 5.10 Å, all at 5.14 Å and all at 5.51 Å)", "energy_meV_per_magnetic_atom": 2.3}]}, "ground_state": {"method": "r²SCAN+U", "program": "dft", "energy_above_hull_meV_per_atom": 7}, "notes_on_the_results": {"notes": ["By their coarse meshes of k-points, the list's energies can be several meV off.", "This is the lowest state found from 19 collinear starts. The list's distances and energies, per Cr or V atom, are from rougher runs with fewer k-points, on the structure relaxed from parallel spins. With the full k-points, and relaxed only where that promised a gain, the best other state of short period (spins opposed in all of the Cr–Cr pairs at 4.80 Å, all of Cr–V at 5.10 Å, none at 5.14 Å and none at 5.51 Å) lies 0.9 meV per Cr or V atom higher. An order that turns over less often, as with two layers up and two down, or unevenly, as with one spin in four, lies closer to parallel spins, at +0.6 meV per Cr or V atom with the full k-points, but isn't counted as the best other state. The list leaves out further states, from +1.1 up.", "The electrons with a U may settle in several states, and this is the lowest that a search found in this cell."]}}